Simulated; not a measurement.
{"formula": "Hf2PdSi2", "space_group": "P4/mbm", "property": "band gap", "method": {"name": "HSE06, without phonons or spin–orbit coupling", "program": "dft", "known_error": "In our tests HSE06 closed several narrow gaps, of up to 0.3 eV, and an optical one of 0.75 eV. A zero can also be false where the real crystal has a lower symmetry."}, "structure": {"cell": {"a": 6.405, "c": 4.003}, "sites": [["Hf", "4g", 0.1724, 0.6724, 0], ["Pd", "2b", 0, 0, 0.5], ["Si", "4h", 0.3708, 0.8708, 0.5]], "relaxed_in": "r²SCAN", "starting_structure": "a calculated one from the Alexandria database"}, "values": {"band_gap_eV": 0.0}, "ground_state": {"method": "r²SCAN", "program": "dft", "energy_above_hull_meV_per_atom": 53, "band_gap_eV": 0.0, "band_gap_with_spin_orbit_eV": 0.0, "magnetic_order": "none"}, "run_times": {"this_property": ["HSE06 single point with band energies (10 atoms, 108 k-points, bands at 10 k-points): 42 s on 16 vCPUs (Intel Xeon)."]}}